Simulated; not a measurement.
{"formula": "Nb5Pd4Pt", "space_group": "P4/mmm", "property": "plasma frequency and Fermi velocity", "method": {"name": "r²SCAN", "program": "The DFT code and BoltzTraP2 26.3.1", "known_error": "In our tests on 28 metals, its plasma frequencies missed the measured ones by 13% in the median and were mostly too high, most of all in the magnets Fe and FeSn, at 1.7 and 2.6 times the measured."}, "notes": ["BoltzTraP2 interpolated the bands from 5610 irreducible k-points. The sums over the Fermi surface are at 300 K, without spin–orbit coupling. The plasma frequency is Drude's, unscreened. All electrons are taken to have one mean free path λ, which isn't calculated. Correlations that make electrons heavier are left out."], "values": {"plasma_frequency_eV": 6.06, "rms_fermi_velocity_1e5_m_per_s": 5.61, "resistivity_times_mean_free_path_1e-16_ohm_m2": 8.17, "lowest_plasma_frequency_eV": 5.19, "highest_plasma_frequency_eV": 6.45, "resistivity_times_mean_free_path_along_best_axis_1e-16_ohm_m2": 7.3, "resistivity_times_mean_free_path_along_worst_axis_1e-16_ohm_m2": 10.7}, "structure": {"cell": {"a": 2.798, "c": 20.576}, "sites": [["Nb", "1a", 0, 0, 0], ["Nb", "2g", 0, 0, 0.1999], ["Nb", "2g", 0, 0, 0.4001], ["Pd", "2h", 0.5, 0.5, 0.0999], ["Pd", "2h", 0.5, 0.5, 0.3001], ["Pt", "1d", 0.5, 0.5, 0.5]], "relaxed_in": "r²SCAN", "starting_structure": "a calculated one from the Alexandria database"}, "ground_state": {"method": "r²SCAN", "program": "dft", "energy_above_hull_meV_per_atom": 60, "magnetic_order": "none"}, "notes_on_the_results": {"notes": ["The plasma frequency is 6.45 eV in the ab plane and 5.19 along c, with a root mean square of 6.06. On their own k-mesh, these sums have 0.72 states per eV and atom at the Fermi level.", "The resistivity times λ is 7.30 × 10⁻¹⁶ Ω m² in the ab plane and 10.7 along c, with a harmonic mean of 8.17."]}, "run_times": {"this_property": ["r²SCAN single point with band energies (10 atoms, 288 k-points, bands at 77 k-points): 22 s on 4 vCPUs (AMD EPYC).", "r²SCAN single point with band energies, 17 runs (10 atoms, 288 k-points): from 10 s (bands at 155 k-points) to 27 s (bands at 884 k-points) on 16 vCPUs, summing to 4.9 min.", "BoltzTraP2, band interpolation and Boltzmann transport, 5 runs (10 atoms): from 14 s (12 bands, 77 irreducible k-points) to 38 s (13 bands, 2,100 irreducible k-points) on 4 vCPUs, summing to 1.7 min.", "BoltzTraP2, band interpolation and Boltzmann transport (10 atoms, 13 bands, 5,610 irreducible k-points): 2.8 min on 32 vCPUs (AMD EPYC).", "Together these used 2.9 vCPU-hours."]}}